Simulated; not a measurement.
{"formula": "CoSi2", "space_group": "Fm-3m", "property": "the elastic constants, and the bulk, shear and Young's moduli, in a hybrid", "method": {"name": "small strains in a hybrid, starting from the crystal as relaxed in r²SCANh", "program": "dft", "run_in": "r²SCANh", "as_run": ["The DFT code strained the relaxed crystal in r²SCANh. Its stresses are corrected for a coarse k-mesh by runs of r²SCAN. r²SCAN has next to no gap there, so that correction is rough. With unscreened exchange a metal's shear constants may be further off."], "in_general": "The crystal is strained slightly along each independent direction, in the hybrid that relaxed it and its own magnetic order. Each cell's atoms are relaxed on a coarse k-mesh, and r²SCAN's change of stress on a fine one corrects for that, except in a magnetic or correlated insulator, or where a strain nearly closes r²SCAN's gap. The moduli are Hill's means at 0 K. The DFT code relaxes the crystal and each strained cell's atoms, and gives the stresses. Our own scripts combine them and fit the constants."}, "caution": "Some of these results are doubtful; see the notes after them.", "values": {"bulk_modulus_in_GPa": 207, "shear_modulus_in_GPa": 80, "Young's_modulus_in_GPa": 213}, "structure": {"cell": {"a": 5.294}, "sites": [["Co", "4a", 0, 0, 0], ["Si", "8c", 0.25, 0.25, 0.25]], "relaxed_in": "r²SCANh", "starting_structure": "a measured one from the Crystallography Open Database"}, "notes_on_the_results": {"notes": ["The DFT code strained the relaxed crystal in r²SCANh. Its stresses are corrected for a coarse k-mesh by runs of r²SCAN. r²SCAN has next to no gap there, so that correction is rough. With unscreened exchange a metal's shear constants may be further off.", "Elastic constants in GPa (atoms relaxed under strains of about 2%): C₁₁ = 282, C₁₂ = 169, C₄₄ = 102.", "A polycrystal, by Hill's mean: bulk modulus 207 GPa, shear modulus 80.4 GPa, Young's modulus 213 GPa, Poisson's ratio 0.33.", "With 1,000 k-points on the coarse mesh in place of 729, the bulk and shear moduli are 207 and 82.7 GPa, and single strains' stiffnesses move by up to 5%.", "Held at the hybrid's lattice and not its own, and with its atoms relaxed, r²SCAN gives a bulk modulus of 209 GPa and a shear modulus of 81.8 GPa."], "on_the_method": {"caveats": ["With 1,000 k-points on the coarse mesh in place of 729, the bulk and shear moduli are 207 and 82.7 GPa, and single strains' stiffnesses move by up to 5%."]}}, "run_times": {"this_calculation": ["r²SCAN relaxation in a fixed cell for the elastic constants (3 atoms, 20×20×20 k-mesh, 1 step): 7 s on 4 vCPUs (Intel Xeon).", "r²SCAN relaxation in a fixed cell for the elastic constants, 2 runs (3 atoms, 20×20×20 k-mesh, 4 steps): 39 to 66 s each on 16 vCPUs (AMD EPYC).", "r²SCANh relaxation in a fixed cell for the elastic constants, 2 runs (3 atoms, 9×9×9 k-mesh): 65 s (3 steps) and 2.5 min (1 step) on 16 vCPUs (AMD EPYC).", "r²SCAN single point for the elastic constants, 6 runs (3 atoms): from 3 s (9×9×9 k-mesh) to 20 s (20×20×20 k-mesh) on 4 vCPUs, summing to 51 s.", "r²SCANh single point for the elastic constants, 2 runs (3 atoms, 10×10×10 k-mesh): 30 to 71 s each on 16 vCPUs.", "Together these used 1.9 vCPU-hours."]}}